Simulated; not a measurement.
{"formula": "AgAuZn5", "space_group": "P4/mmm", "property": "orbital make-up of the electronic states", "method": {"name": "r²SCAN, with Löwdin's projections of the states", "program": "our DFT code", "known_error": "In our tests on 61 crystals, our DFT code and VASP agreed within 0.05 eV on a centre and 1 point on a share nine times in ten, but another choice of orbitals often changes a share by 10 to 60% of itself, and typically moves a centre by 0.1 eV, or by 0.3 for an early metal's d and 0.7 for a metal's p."}, "notes": ["Our DFT code projects the states on free atoms' orbitals, made orthogonal by Löwdin's method, and our own script averages over energy, so counts and shares are approximate.", "A shell's centre is the mean energy of the middle 80% of its filled states, over all its element's atoms, and its marks are the means around their 10% and 90% points. Its count includes its share of the bonds, so a formally empty shell has one too.", "In our tests against measurement (in arXiv:1505.05245 and arXiv:2007.11150), r²SCAN put the d states of Zn and Cd 1.6 to 3.2 eV too high.", "Energies are from the Fermi level, and states are counted down to −12 eV, or −17 for Zn 3d. A shell may have gaps between its marks, so its centre is a mean and needn't be a level. Weight in a distant band can pull a mark far out, and the centre too.", "Densities of states are of both spins, and are converged to about 5%, except beside narrow peaks and in dips. Those at the Fermi level are averaged over about 0.1 eV, so beside a steep edge they take in its tail.", "These states are calculated without spin–orbit coupling, which would split Au 5d."], "caution": "Some of these results are doubtful; see the notes after them.", "values": {"filled_shells": {"Ag 4d": {"electrons_per_atom": 9.8, "centre_eV": -5.63, "lower_mark_eV": -7.3, "upper_mark_eV": -4.7}, "Au 5d": {"electrons_per_atom": 9.8, "centre_eV": -5.16, "lower_mark_eV": -7.2, "upper_mark_eV": -4.2}, "Zn 3d": {"electrons_per_atom": 10.0, "centre_eV": -7.76, "lower_mark_eV": -8.3, "upper_mark_eV": -7.0}}, "states_at_the_fermi_level_per_eV_per_atom": 0.27, "mean_states_per_eV_per_atom_in_ranges_from_the_fermi_level": {"−1.5 to 0 eV": 0.28, "−0.3 to 0 eV": 0.28, "0 to 0.3 eV": 0.29, "0 to 1.5 eV": 0.26}, "shares_at_the_fermi_level_percent": {"Au 5d": 2, "Ag 4d": 2, "Zn 3d": 1, "the rest": 94}, "states_at_the_fermi_level_per_eV_per_atom_of_its_element": {"Ag 4d": 0.032, "Au 5d": 0.046, "Zn 3d": 0.005}}, "structure": {"cell": {"a": 3.878, "c": 7.504}, "sites": [["Ag", "1a", 0, 0, 0], ["Au", "1d", 0.5, 0.5, 0.5], ["Zn", "1c", 0.5, 0.5, 0], ["Zn", "4i", 0, 0.5, 0.2661]], "relaxed_in": "r²SCAN", "starting_structure": "a calculated one from the Alexandria database"}, "ground_state": {"method": "r²SCAN", "program": "our DFT code", "energy_above_hull_meV_per_atom": 68, "magnetic_order": "none"}, "notes_on_the_results": {"notes": ["Within 1.5 eV of the Fermi level the density of states, per eV and atom and averaged over about 0.1 eV, is highest (0.31) at −1.45 eV. Within 1.5 eV of the Fermi level it is lowest (0.24) at +0.60 eV.", "The rest of the states lies in shells that aren't named, such as most elements' outer s, or in no orbital, as between the atoms. At the Fermi level it is so large that the named shells are a poor description. Most metals' empty p shells aren't projected on, so their neighbours' counts and shares take in part of that weight."]}, "run_times": {"this_property": ["Our DFT code, r²SCAN single point with density of states (7 atoms, 405 k-points, 2,601-point k-mesh for the density of states): 48 s on 4 vCPUs (Intel Xeon)."]}}